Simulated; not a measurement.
{"formula": "Y6Cu2Zn", "space_group": "Immm", "property": "electric field gradients and quadrupole couplings", "method": {"name": "r²SCAN", "program": "dft", "known_error": "In our tests on 74 crystals, none a known magnet or with a U, 83 quadrupole couplings lay typically 10% from the measured ones, but small ones can be far off, and in four salts with nearly degenerate d orbitals Fe's Mössbauer splittings were mostly 1.6 to 3 times too large."}, "notes": ["The gradients are for atoms at rest. Vzz is the tensor's principal value of largest size. A coupling is the size of eQVzz/h, for the isotope's tabulated quadrupole moment Q (Stone, IAEA, INDC(NDS)-0833, 2021). A site's number counts its element's sites in the structure's order.", "The gradients are those of the magnetic state, whose order, uneven filling of the orbitals or slight distortion can give a site a gradient or an asymmetry that the structure's symmetry forbids. Where it makes a site's atoms differ, the largest is given. An NQR line leaves out the hyperfine field of that order, which would split it."], "caution": "Some of these results are doubtful; see the notes after them.", "structure": {"cell": {"a": 9.484, "b": 9.754, "c": 10.004}, "sites": [["Y", "8l", 0, 0.311, 0.2419], ["Y", "8m", 0.1969, 0, 0.1743], ["Y", "8n", 0.2765, 0.3214, 0], ["Cu", "4g", 0, 0.1502, 0], ["Cu", "4i", 0, 0, 0.3812], ["Zn", "2b", 0, 0.5, 0.5], ["Zn", "2d", 0.5, 0, 0.5]], "relaxed_in": "r²SCAN", "starting_structure": "a calculated one from the Alexandria database"}, "values": {"sites": {"Y1": {"Vzz_1e21_V_per_m2": -5.82, "asymmetry": 0.54}, "Y2": {"Vzz_1e21_V_per_m2": 1.35, "asymmetry": 0.47}, "Y3": {"Vzz_1e21_V_per_m2": -6.64, "asymmetry": 0.1}, "Cu1": {"Vzz_1e21_V_per_m2": 3.75, "asymmetry": 0.63, "Vzz_axis": "along c", "isotope": "63Cu", "quadrupole_coupling_size_MHz": 20.0, "highest_NQR_line_MHz": 10.6}, "Cu2": {"Vzz_1e21_V_per_m2": -5.25, "asymmetry": 0.22, "Vzz_axis": "along b", "isotope": "63Cu", "quadrupole_coupling_size_MHz": 28.0, "highest_NQR_line_MHz": 14.1}, "Zn1": {"Vzz_1e21_V_per_m2": 1.27, "asymmetry": 0.99, "isotope": "67Zn", "quadrupole_coupling_size_MHz": 3.74, "highest_NQR_line_MHz": 0.99}, "Zn2": {"Vzz_1e21_V_per_m2": 2.67, "asymmetry": 0.38, "isotope": "67Zn", "quadrupole_coupling_size_MHz": 7.88, "highest_NQR_line_MHz": 2.3}}}, "ground_state": {"method": "r²SCAN", "program": "dft", "energy_above_hull_meV_per_atom": 26, "magnetic_order": "ferromagnetic", "kind_of_order_is_decided_in_this_method": false}, "notes_on_the_results": {"notes": ["By Löwdin's projections, Cu1's d orbitals hold 9.68 electrons, and dxy + dx²−y² − (dxz + dyz)/2 − dz² is +0.01, with z along the axis of Vzz; Cu2's d orbitals hold 9.69 electrons, and dxy + dx²−y² − (dxz + dyz)/2 − dz² is −0.02, with z along the axis of Vzz. These counts move charge from anions to cations, so they compare only between sites with like neighbours, and to about 0.03 electron. A positive imbalance makes Vzz more positive, but uneven p orbitals, which aren't counted, often outweigh it.", "At Y1, Y2, Y3, Zn1 and Zn2, a coarser mesh of k-points may change the gradient by up to a quarter, or by 0.04 × 10²¹ V/m² where it is small.", "Where the asymmetry is near 1, Vzz's sign and axis say little.", "The remaining notes are on the crystal's structure and ground state.", "DFT often gives a metal weak moments that the real one lacks, so this one's may not be real."]}, "run_times": {"this_property": ["r²SCAN single point with electric field gradients, 2 runs (18 atoms, spin-polarised): 83 s (192 k-points) and 2.6 min (500 k-points) on 16 vCPUs (AMD EPYC).", "r²SCAN single point (18 atoms, 192 k-points, spin-polarised): 92 s on 16 vCPUs (AMD EPYC).", "Together these used 89 vCPU-minutes."]}}